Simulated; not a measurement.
{"formula": "Ca3VN3", "space_group": "Cmcm", "property": "point defect", "of": {"defect": "P on N's site", "site": ["N", "8g", 0.1928, 0.6241, 0.25]}, "method": {"name": "r²SCAN supercell at one k-point, searched from several starting structures in PBEsol, corrected for its size, and set against HSE06's band edges", "program": "VASP 6.6.1, with our DFT code for the band edges and the permittivity, and pydefect 0.10.1 for the correction", "known_error": "This sort of defect wasn't checked systematically, but donors' levels deeper than 0.1 eV were 0.4 eV from measured ones on average, and anion vacancies' 0.6 eV; formation energies were 0.5 eV off for Schottky and Frenkel pairs, nearly all in halides, and a like calculation of neutral oxygen vacancies was 0.8 eV off."}, "notes": ["N₂ is taken as no richer than at 1000 K and 1 bar, and all else is at 0 K."], "caution": "Some of these results are doubtful; see the notes after them.", "structure": {"cell": {"a": 8.49, "b": 10.329, "c": 5.053}, "sites": [["Ca", "4c", 0, 0.1083, 0.25], ["Ca", "8g", 0.2138, 0.3848, 0.25], ["V", "4c", 0, 0.6973, 0.25], ["N", "4c", 0, 0.8728, 0.25], ["N", "8g", 0.1928, 0.6241, 0.25]], "relaxed_in": "r²SCAN", "starting_structure": "a measured one from the Crystallography Open Database"}, "values": {"host_band_gap_eV": 1.88, "stable_charges": [1, 0, -1], "transition_levels": [{"charges": "+1/0", "above_valence_band_eV": 0.22, "below_conduction_band_eV": 1.66}, {"charges": "0/-1", "above_valence_band_eV": 1.71, "below_conduction_band_eV": 0.17}], "formation_energy_with_fermi_level_at_valence_band_top_eV": {"+1": 1.63, "0": 1.85, "-1": 3.56, "-2": 6.29}, "formation_energy_with_fermi_level_in_mid_gap_eV": 1.85, "growth_for_these_energies": {"favours_the_defect": "most", "chemical_potentials_from_elements_at_0_K_eV": {"P": -2.79, "N": -2.44}, "in_equilibrium_with": ["solid V₂N from the Materials Project", "solid Ca₃P₂ from OQMD", "solid Ca₂VN₃ from the Materials Project"]}, "unpaired_electrons": {"+1": 1, "0": 0, "-1": 1}, "capture_of_a_carrier": {"charge_before": 1, "captures": "electron", "zero_phonon_line_eV": 1.67, "relaxation_energy_eV": 0.21, "mean_phonon_energy_meV": null, "huang_rhys_factor": null, "classical_barrier_to_nonradiative_capture_eV": null, "emission_peak_if_radiative_eV": 1.46, "emission_width_at_300_K_eV": 0.24}}, "ground_state": {"method": "r²SCAN", "program": "our DFT code", "energy_above_hull_meV_per_atom": 0, "magnetic_order": "none"}, "notes_on_the_results": {"notes": ["Charges from +2 to −2 were calculated, in a supercell of 56 atoms whose images lie 9.9 Å apart. There, at one mean-value k-point, away from Γ, VASP relaxed 15 defect structures with PBEsol, and then, with r²SCAN, the best at each charge that the defect held. A relaxation stops, often at its first step in the second functional, once it is predicted to gain under 4 meV more in the first or 8 meV in the second, and that gain is counted. One that runs out of steps may have up to 50 meV left. The size correction (after Kumagai and Oba) uses a static permittivity of 14 to 20 by axis. Of two sites it is on the one that is lowest at a charge of 0, by 0.86 eV in PBEsol. Its other charges were started only there, and on another site its levels may differ.", "Aligned by the mean electrostatic potential, HSE06's valence-band top lies 0.51 eV below r²SCAN's, and its conduction-band bottom 0.31 eV above r²SCAN's, whose gap is 1.06 eV with the supercell's settings. Unless it is said below, a deep level stays put while those edges move, so its depth changes by that edge's shift.", "At a charge of 0, it has 1 V at 2.16 Å, where N had 1 V at 1.80 Å. At a charge of −1, with one unpaired electron and 56% of the atoms' spin on one V, it has 1 V at 2.22 Å and 4 Ca at 2.64 to 2.68 Å, where N had 1 V at 1.80 Å and 4 Ca at 2.48 to 2.61 Å. At a charge of +1, with one unpaired electron and 69% of the atoms' spin on three V, it has 1 V at 2.15 Å, where N had 1 V at 1.80 Å.", "At a charge of +1 the defect can capture an electron from the conduction-band bottom, which frees 1.67 eV. The atoms then move, by 0.6 amu^½ Å in mass-weighted distance, and give 0.21 eV to phonons, so the emission peaks at 1.46 eV. Of that relaxation, 0.14 eV is the correction for the cell's size, mostly for the ions' polarisation beyond it. The motion and its forces are only those within the cell. They relax too little within the cell for the phonons' energy to be told from noise, but by a classical estimate the band is 0.24 eV wide at half its height at 300 K. As it came, that energy is 59 meV, for a Huang–Rhys factor of 3.6, which is only for information. The two states' parabolas cross 2.5 eV up, which is the classical barrier to capture without light. Any error in HSE06's gap passes into these energies. With so little relaxation the barrier can't be told from noise either. In our tests in GaN, this method's emission peaks were 0.15 to 0.9 eV too low.", "At a charge of −2, where it isn't stable, the last carriers may be the band's own, which only so small a cell holds near the defect. The level (+1/0) lies inside r²SCAN's own valence band, and would leave the gap if it moved with that edge to HSE06's. The level (0/−1) lies inside r²SCAN's own conduction band, and would leave the gap if it moved with that edge to HSE06's. An electron that might trap itself beside it wasn't sought. Only the nearest neighbours are listed, so longer bonds may be left out.", "The remaining notes are on the crystal's structure and ground state.", "At its size, the gap in r²SCAN is typically 20 to 40% too narrow, by our tests, and can be under half the real one."]}, "run_times": {"this_property": ["Our DFT code, r²SCAN single point (14 atoms, 48 k-points): 7 s on 4 vCPUs (AMD EPYC).", "Our DFT code, HSE06 single point with band energies (14 atoms, 64 k-points, bands at 2 k-points): 77 s on 16 vCPUs (AMD EPYC).", "Our DFT code, r²SCAN single point with band energies (14 atoms, 90 k-points, bands at 4 k-points): 14 s on 4 vCPUs (AMD EPYC).", "Our DFT code, r²SCAN DFPT Γ-point phonons, permittivity and Born charges with their ground state (14 atoms, 90 k-points, 432-point k-mesh for the density and further k-points of its own for the field's response): 1.8 min on 16 vCPUs (AMD EPYC).", "pydefect, finite-size charge corrections, 21 runs: 2 to 3 s each on 4 vCPUs, summing to 46 s.", "Its runs, timed or not, include those on the perfect crystal, and any on an element, but not those behind its hull of competing phases."]}}